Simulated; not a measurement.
{"formula": "FeTi2S4", "space_group": "C2/m", "property": "magnetic moments under pressure", "method": {"name": "r²SCAN, from cells of slightly less and more volume with the shape and atoms relaxed, at 0 K", "program": "dft", "known_error": "In our tests of r²SCAN on three strongly magnetic metals, the net moment's fall with pressure was within 12% of the measured one in two of them, but three times too small in YFe₂, and in 29 crystals whose d ln m/d ln V was 1 or more, another meta-GGA found no magnetic order in half, and typically differed by a factor of two in the rest."}, "notes": ["The remaining notes are on the crystal's structure and ground state.", "Without a U, r²SCAN can turn an insulating sulfide or selenide with moments into a metal, as r²SCAN did GaV₄S₈ in our tests, though most such metals had no gap in HSE06 either.", "r²SCAN can give a metal moments that are too large, or that the real one lacks, and can choose the wrong order.", "r²SCAN puts the magnetic metals Cr, Fe and Co too low in energy beside many of their compounds, so this crystal's energy above the hull may be too high."], "values": {"log_moment_slope_with_log_volume": 1.85, "hydrostatic_bulk_modulus_GPa": 71.4}, "structure": {"cell": {"a": 12.979, "b": 3.441, "c": 5.982, "beta": 117.46}, "sites": [["Fe", "2a", 0, 0, 0], ["Ti", "4i", 0.2554, 0, 0.2391], ["S", "4i", 0.1208, 0, 0.7928], ["S", "4i", 0.3706, 0, 0.7071]], "relaxed_in": "r²SCAN", "starting_structure": "a calculated one from the Materials Project"}, "ground_state": {"method": "r²SCAN", "program": "dft", "energy_above_hull_meV_per_atom": 2, "magnetic_order": "ferrimagnetic"}, "notes_on_the_results": {"notes": ["With 2% less and more volume (steps of 0.02 in ln V), and the shape and atoms relaxed, in the same magnetic order, the pressure changes by +1.49 and −1.37 GPa, which is a bulk modulus of 71.4 GPa. Each 1% of volume changes a by 0.33%, b by 0.30% and c by 0.37%, and the angles too.", "The integral of the spin density's size, which is 0.68 μB per atom, changes by −3.80% when squeezed and by +3.58% when stretched, so d ln m/d ln V is 1.85. The net moment changes by +0.061 and −0.056 μB per formula unit."]}, "run_times": {"this_property": ["r²SCAN relaxation in a fixed cell, 7 runs (7 atoms, 784 k-points, spin-polarised): from 19 s (2 steps) to 2.3 min (5 steps) on 16 vCPUs (AMD EPYC), summing to 5.0 min."]}}